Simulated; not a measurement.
{"formula": "ScHf5Fe4", "space_group": "P4/mmm", "property": "electric field gradients and quadrupole couplings", "method": {"name": "r²SCAN", "program": "dft", "known_error": "In our tests on 74 crystals, none a known magnet or with a U, 83 quadrupole couplings lay typically 10% from the measured ones, but small ones can be far off, and in four salts with nearly degenerate d orbitals Fe's Mössbauer splittings were mostly 1.6 to 3 times too large."}, "notes": ["The gradients are for atoms at rest. Vzz is the tensor's principal value of largest size. A coupling is the size of eQVzz/h, for the isotope's tabulated quadrupole moment Q (Stone, IAEA, INDC(NDS)-0833, 2021). A site's number counts its element's sites in the structure's order.", "Spin–orbit coupling is left out, which can move the gradients at and beside Hf. In our tests it moved some heavy elements' by next to nothing, and Bi's in Bi₂Se₃ by over half.", "The gradients are those of the magnetic state, whose order, uneven filling of the orbitals or slight distortion can give a site a gradient or an asymmetry that the structure's symmetry forbids. Where it makes a site's atoms differ, the largest is given. An NQR line leaves out the hyperfine field of that order, which would split it.", "The remaining notes are on the crystal's structure and ground state.", "r²SCAN puts the magnetic metals Cr, Fe and Co too low in energy beside many of their compounds, so one that has been made can seem unstable, most of all where that element is among its competing phases.", "r²SCAN can give a metal moments that are too large, or that the real one lacks, and can choose the wrong order."], "caution": "The crystal's structure or ground state is in some doubt; see the notes after the results.", "structure": {"cell": {"a": 3.141, "c": 17.333}, "sites": [["Sc", "1a", 0, 0, 0], ["Hf", "1d", 0.5, 0.5, 0.5], ["Hf", "2h", 0.5, 0.5, 0.1399], ["Hf", "2h", 0.5, 0.5, 0.3192], ["Fe", "2g", 0, 0, 0.2273], ["Fe", "2g", 0, 0, 0.4103]], "relaxed_in": "r²SCAN", "starting_structure": "a calculated one from the Alexandria database"}, "values": {"sites": {"Sc": {"Vzz_1e21_V_per_m2": -0.93, "asymmetry": 0.0, "Vzz_axis": "along c", "isotope": "45Sc", "quadrupole_coupling_size_MHz": 4.95, "highest_NQR_line_MHz": 1.06}, "Hf1": {"Vzz_1e21_V_per_m2": -0.57, "asymmetry": 0.0, "isotope": "177Hf", "quadrupole_coupling_size_MHz": 46.5, "highest_NQR_line_MHz": 9.96}, "Hf2": {"Vzz_1e21_V_per_m2": 4.51, "asymmetry": 0.0, "isotope": "177Hf", "quadrupole_coupling_size_MHz": 367, "highest_NQR_line_MHz": 78.7}, "Hf3": {"Vzz_1e21_V_per_m2": 0.11, "asymmetry": 0.0, "isotope": "177Hf", "quadrupole_coupling_size_MHz": 8.83, "highest_NQR_line_MHz": 1.89}, "Fe1": {"Vzz_1e21_V_per_m2": 0.22, "asymmetry": 0.0}, "Fe2": {"Vzz_1e21_V_per_m2": -1.32, "asymmetry": 0.0}}}, "ground_state": {"method": "r²SCAN", "program": "dft", "energy_above_hull_meV_per_atom": 90, "magnetic_order": "ferromagnetic", "kind_of_order_is_decided_in_this_method": false}, "notes_on_the_results": {"notes": ["At Hf1, Hf2, Hf3, Fe1 and Fe2, a coarser mesh of k-points may change the gradient by up to a quarter, or by 0.04 × 10²¹ V/m² where it is small.", "The remaining notes are on the crystal's structure and ground state.", "The magnetic order is undecided, since the lowest states are too close to rank with confidence."]}, "run_times": {"this_property": ["r²SCAN single point with electric field gradients, 2 runs (10 atoms, spin-polarised): 62 s (1,176 k-points) and 3.2 min (2,352 k-points) on 16 vCPUs."]}}